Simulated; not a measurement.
{"material": "amorphous Ta₅₉Ti₃₁Hf₁₀ oxide", "family": "optical oxide films and glasses", "design": {"base": "Ta", "second": "Ti", "second_percent": 31, "third": "Hf", "third_percent": 10, "fourth": null, "fourth_percent": 0}, "nominal_atomic_percent": {"Hf": 3.03, "O": 69.65, "Ta": 17.91, "Ti": 9.41}, "method": "One cell of this glass, which learned potentials quenched from the melt and DFT then relaxed. One cell's values scatter about the glass's. Springs kept the hot anions from pairing. So fast a quench leaves more disorder than a real glass has, and the composition may really crystallise or unmix. VASP then calculated the cells in r²SCAN+rVV10 at one k-point, without spin. A cell counts as relaxed if no force is over 0.15 eV/Å. A learned potential proposes how the ions follow a strain or a field, and directions in which it slides are pinned. That can leave one cell's modulus a fifth too high. The moduli are Voigt's averages, an upper bound. Neighbours are counted within 1.32 times the cation's usual distance to its three nearest anions, and their means are over the cations. The mean bond length averages each kind of bond's median. The formation energy is from the elements' crystals and molecules, whose runs had their own cutoff and k-meshes, with no correction. The electrons' responses are plain r²SCAN's. The spectrum is of independent electrons on a finer mesh, with the empty bands raised by HSE06's shift. Tauc's line is fitted where α is 30,000 to 200,000 per cm, and no gap is given where it ends well below the cells' lowest transitions. The index is at 633 nm, from ε∞ in a finite field, with that spectrum's dispersion.", "check_against_measurements": {"summary": "Against measurements on dense films and bulk glasses of oxides and oxynitrides, this method's mean error, and its root-mean-square error in a change, were: density 1% low and 5% (45 cases); Young's modulus 18% low and 21% (29 cases); index 1% high and 3% (34 cases); dielectric constant κ 3% low and 37% (76 cases); Tauc gap 13% low and 23% (31 cases, and 1 with no value). Over amorphous materials of all sorts, they were 1% high and 2% for 50 bond lengths, and 1% high and 13% for 53 coordination numbers. No formation energy or thermal conductivity was compared.", "properties": {"density": {"bar": "met", "least_change_taken_as_resolved": "12%"}, "Young's modulus": {"bar": "missed, with an error in a change of 21% (23% among films), against a bar of 11% and 64% for predicting no change", "least_change_taken_as_resolved": "26%"}, "refractive index": {"bar": "missed, with an error in a change of 4.1% among films, against a bar of 3.5% and 19% for predicting no change", "least_change_taken_as_resolved": "7%"}, "dielectric constant κ": {"bar": "missed, with an error in a change of 37% (45% among films), against a bar of 15% and 90% for predicting no change", "least_change_taken_as_resolved": "57%"}, "Tauc gap": {"bar": "missed, with an error in a change of 23%, against a bar of 9% and 39% for predicting no change", "least_change_taken_as_resolved": "26%"}, "mean bond length": {"bar": "missed, with an error in a change of 2.7% among films, against a bar of 2% and 22% for predicting no change", "least_change_taken_as_resolved": "4%"}, "mean coordination number": {"bar": "missed, with an error in a change of 13% (15% among films), against a bar of 10% and 69% for predicting no change", "least_change_taken_as_resolved": "17%"}}}, "atoms_in_the_cell": {"Hf": 3, "O": 71, "Ta": 18, "Ti": 10}, "density_g_per_cm3": 7.049, "youngs_modulus_gpa": 128.949, "mean_coordination": 5.839, "mean_bond_length_angstrom": 1.982, "formation_energy_ev_per_atom": -3.18, "bulk_modulus_gpa": 126.188, "shear_modulus_gpa": 48.488, "failures": [], "structure_from_the_learned_potential": {"cubic_cell_side_angstrom": 10.894, "positions_angstrom": {"Hf": [[10.044, 6.815, 8.944], [0.064, 9.009, 0.438], [9.599, 3.682, 6.504]], "O": [[10.434, 8.82, 9.183], [8.717, 3.16, 8.522], [6.971, 10.744, 1.718], [10.881, 2.838, 4.822], [3.093, 4.083, 8.977], [7.214, 1.256, 9.814], [3.881, 4.261, 1.115], [5.758, 8.685, 8.335], [6.279, 0.405, 7.234], [0.315, 0.309, 1.709], [5.806, 5.734, 8.331], [8.634, 9.038, 3.421], [5.478, 3.122, 7.93], [7.446, 6.615, 4.867], [3.276, 3.882, 6.134], [9.421, 10.042, 5.542], [2.105, 1.655, 9.741], [3.96, 10.463, 3.13], [2.505, 8.746, 4.031], [8.293, 7.108, 1.337], [3.521, 8.245, 1.192], [2.1, 5.934, 0.38], [8.854, 10.739, 7.851], [0.789, 0.006, 7.968], [5.847, 6.103, 0.487], [0.785, 6.088, 2.521], [7.969, 2.492, 1.376], [0.303, 5.06, 9.517], [6.021, 8.427, 2.808], [8.743, 1.923, 6.122], [5.049, 4.169, 3.746], [6.941, 9.154, 5.876], [7.443, 2.979, 3.96], [7.11, 4.071, 10.216], [2.119, 6.451, 5.128], [10.185, 1.739, 10.57], [0.764, 3.845, 6.97], [2.917, 1.77, 3.963], [7.293, 5.07, 2.679], [0.331, 8.728, 2.481], [9.055, 4.544, 4.758], [1.2, 3.48, 0.418], [9.194, 1.15, 3.26], [2.65, 8.951, 8.339], [10.408, 3.904, 2.31], [0.859, 6.716, 7.774], [0.991, 8.857, 6.222], [3.912, 6.566, 3.095], [4.127, 0.272, 8.687], [6.569, 8.636, 0.025], [9.26, 7.975, 7.051], [9.213, 5.414, 7.643], [4.709, 2.233, 10.346], [4.125, 7.051, 9.955], [3.979, 10.48, 5.882], [0.765, 10.77, 4.244], [7.332, 4.247, 6.51], [6.912, 0.469, 4.493], [2.503, 4.104, 3.717], [2.729, 1.918, 1.359], [3.149, 6.029, 7.598], [9.195, 9.655, 0.874], [5.185, 5.425, 5.751], [2.023, 1.234, 6.1], [10.662, 7.022, 0.065], [10.21, 7.263, 4.657], [5.336, 1.943, 2.447], [1.477, 10.326, 10.6], [9.301, 4.647, 0.242], [4.195, 8.031, 6.19], [7.884, 6.502, 9.481]], "Ta": [[5.937, 7.389, 9.655], [5.575, 1.457, 8.817], [7.089, 1.355, 2.815], [8.524, 8.094, 5.194], [1.852, 2.867, 5.348], [4.153, 8.575, 2.854], [7.576, 8.923, 1.663], [7.58, 5.452, 0.933], [0.937, 7.384, 3.801], [6.873, 4.729, 4.63], [7.888, 0.306, 6.152], [0.294, 5.075, 0.824], [8.489, 2.515, 10.445], [2.701, 10.785, 4.578], [7.523, 4.774, 8.415], [3.791, 2.989, 2.571], [10.326, 9.696, 7.414], [2.396, 7.782, 6.921]], "Ti": [[10.303, 10.502, 3.157], [0.999, 1.396, 0.412], [2.285, 10.73, 8.974], [5.304, 9.395, 6.71], [1.559, 4.977, 8.241], [3.749, 6.327, 0.72], [4.454, 4.705, 7.406], [3.146, 3.059, 10.54], [3.688, 5.386, 4.522], [9.493, 3.112, 3.549]]}}, "structure_relaxed_by_dft": {"cubic_cell_side_angstrom": 10.84, "positions_angstrom": {"Hf": [[9.976, 6.79, 8.91], [0.09, 8.984, 0.431], [9.544, 3.675, 6.448]], "O": [[10.397, 8.787, 9.167], [8.686, 3.126, 8.467], [6.915, 10.672, 1.681], [10.811, 2.844, 4.756], [3.094, 4.094, 8.912], [7.207, 1.221, 9.807], [3.834, 4.244, 1.126], [5.747, 8.655, 8.282], [6.236, 0.465, 7.188], [0.299, 0.205, 1.619], [5.784, 5.739, 8.266], [8.61, 8.999, 3.413], [5.497, 3.143, 7.935], [7.397, 6.584, 4.861], [3.267, 3.865, 6.118], [9.398, 9.994, 5.521], [2.112, 1.663, 9.667], [3.97, 10.409, 3.203], [2.476, 8.695, 4.039], [8.24, 7.029, 1.337], [3.518, 8.244, 1.212], [2.084, 5.932, 0.376], [8.798, 10.708, 7.826], [0.786, 0.024, 7.958], [5.796, 6.051, 0.469], [0.791, 6.018, 2.515], [7.922, 2.539, 1.381], [0.324, 5.05, 9.457], [6.021, 8.35, 2.835], [8.713, 1.92, 6.043], [4.991, 4.128, 3.735], [6.926, 9.131, 5.863], [7.379, 2.942, 3.951], [7.043, 4.034, 10.154], [2.1, 6.395, 5.127], [10.172, 1.74, 10.53], [0.757, 3.859, 6.9], [2.911, 1.757, 3.979], [7.207, 5.032, 2.671], [0.318, 8.64, 2.47], [8.984, 4.536, 4.705], [1.218, 3.465, 0.405], [9.147, 1.139, 3.193], [2.692, 8.915, 8.26], [10.325, 3.9, 2.262], [0.852, 6.723, 7.717], [0.996, 8.869, 6.174], [3.875, 6.522, 3.078], [4.166, 0.234, 8.746], [6.511, 8.587, 0.031], [9.212, 7.94, 7.049], [9.173, 5.388, 7.607], [4.695, 2.267, 10.317], [4.078, 7.043, 9.908], [3.906, 10.446, 5.963], [0.742, 10.744, 4.161], [7.308, 4.2, 6.472], [6.877, 0.459, 4.448], [2.453, 4.084, 3.706], [2.697, 1.867, 1.353], [3.15, 6.04, 7.569], [9.147, 9.584, 0.868], [5.167, 5.394, 5.729], [1.945, 1.222, 6.076], [10.596, 6.982, 0.086], [10.154, 7.188, 4.656], [5.294, 1.931, 2.39], [1.555, 10.251, 10.544], [9.254, 4.587, 0.171], [4.214, 7.975, 6.072], [7.845, 6.462, 9.46]], "Ta": [[5.895, 7.347, 9.597], [5.587, 1.449, 8.823], [7.043, 1.341, 2.769], [8.493, 8.052, 5.18], [1.82, 2.873, 5.32], [4.151, 8.53, 2.887], [7.535, 8.85, 1.651], [7.522, 5.372, 0.913], [0.929, 7.326, 3.783], [6.822, 4.704, 4.609], [7.841, 0.305, 6.117], [0.29, 5.061, 0.8], [8.496, 2.518, 10.385], [2.652, 10.719, 4.612], [7.481, 4.741, 8.367], [3.75, 2.955, 2.572], [10.282, 9.667, 7.391], [2.404, 7.756, 6.844]], "Ti": [[10.212, 10.423, 3.108], [1.054, 1.364, 0.404], [2.318, 10.678, 8.93], [5.267, 9.346, 6.671], [1.553, 4.997, 8.161], [3.73, 6.32, 0.737], [4.435, 4.666, 7.397], [3.127, 3.089, 10.477], [3.665, 5.349, 4.519], [9.413, 3.097, 3.498]]}}, "run_times": ["melt and quench on the learned potential PET-MAD-S 1.6 (with VASP's single points, to correct its pressure), 6 runs (99 to 102 atoms): 4,042 to 11,151 s each on 4 vCPUs (AMD EPYC, Intel Xeon).", "r²SCAN+rVV10 relaxation in VASP, 6 runs (99 to 102 atoms): 1,015 to 2,663 s each on 16 vCPUs (AMD EPYC, Intel Xeon).", "r²SCAN response to a field in VASP, 4 runs (99 to 102 atoms): 1,515 to 3,978 s each on 16 vCPUs (AMD EPYC, Intel Xeon).", "r²SCAN response to a field in VASP (again, by damped steps, as the Born charges had missed their sum rule), 2 runs (99 to 102 atoms): 2,876 to 5,661 s each on 16 vCPUs (AMD EPYC, Intel Xeon).", "r²SCAN+rVV10 force constants in VASP, 4 runs (99 to 102 atoms): 623 to 1,446 s each on 16 vCPUs (AMD EPYC, Intel Xeon).", "r²SCAN+rVV10 elastic constants in VASP, 6 runs (99 to 102 atoms): 1,005 to 1,626 s each on 16 vCPUs (AMD EPYC, Intel Xeon).", "HSE06 levels in VASP, 4 runs (99 to 102 atoms): 286 to 393 s each on 16 vCPUs (AMD EPYC, Intel Xeon).", "r²SCAN optical spectrum in VASP, 4 runs (99 to 102 atoms): 737 to 927 s each on 16 vCPUs (AMD EPYC, Intel Xeon)."]}